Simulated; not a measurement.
{"formula": "Nb2O5", "space_group": "C2/m", "property": "vacancy", "of": {"defect": "Nb vacancy", "charge": 0}, "method": {"name": "r²SCAN supercell, relaxed in a fixed cell", "program": "our DFT code", "known_error": "In 25 pure metals the vacancy's energy was 0.3 eV from the measured one on average and up to 1.1 eV off, and five vacancies other than O's in compounds with a gap were 0.2 to 1.1 eV too low; no alloy or metallic compound was checked, and of magnetic compounds only two oxides, whose O vacancies were 0.3 and 0.9 eV too high."}, "notes": ["It is in a supercell of 84 atoms that repeats every 11.5 Å.", "In the compound the chemical potential of Nb is at most its element's, and wherever it is lower, the vacancy costs less by as much.", "Only the neutral defect was calculated, though in a crystal with a gap a charged one may cost less.", "The remaining notes are on the crystal's structure and ground state.", "The gap in r²SCAN is typically 20 to 30% too narrow, by our tests."], "caution": "Some of these results are doubtful; see the notes after them.", "structure": {"cell": {"a": 12.895, "b": 3.824, "c": 3.983, "beta": 90.7}, "sites": [["Nb", "4i", 0.1463, 0, 0.0664], ["O", "2a", 0, 0, 0], ["O", "4i", 0.1487, 0, 0.512], ["O", "4i", 0.3152, 0, 0.996]], "relaxed_in": "r²SCAN", "starting_structure": "a calculated one from the Materials Project"}, "values": {"formation_energy_with_its_atom_put_in_its_element_eV": 13.3, "the_same_with_no_atom_moved_eV": 18.75, "element_as": "bcc Nb (space group Im-3m)", "change_of_net_moment_muB": 1.0, "is_lower_by_another_search": true}, "ground_state": {"method": "r²SCAN", "program": "our DFT code", "energy_above_hull_meV_per_atom": 8, "magnetic_order": "none"}, "notes_on_the_results": {"notes": ["Relaxing moves the nearest atoms: 4 O by 0.12 to 0.40 Å outwards. That counts only the distance from the site, and the whole move is up to 2.89 Å. The distances that shorten by 0.4 Å or more, to under 3.6 Å, are 1 Nb–O from 4.42 to 2.08 Å, 1 O–O from 2.75 to 1.30 Å, 1 O–O from 2.78 to 1.41 Å, 1 Nb–O from 4.19 to 2.95 Å, 1 Nb–O from 4.63 to 3.58 Å, 1 O–O from 3.98 to 2.29 Å and 5 more, which may include new bonds.", "The crystal's gap in r²SCAN is 2.73 eV, and the vacancy leaves 1.0 empty states in it, about 2.0 eV above the valence band. Its filled levels lie up to about 0.2 eV above the valence band.", "One Nb lies 8.0 Å away, about as far as the supercell reaches, yet its bond to one O, which is 6.2 Å from the defect, goes from 1.77 to 1.92 Å. So the distortion may be that of the defect and its copies together, and a lone one's may differ. A learned potential (PET-OMat) gave DFT its first guess. It also pushed the atoms around this vacancy to look for other minima, and the lowest that it reached in that way led DFT to a higher form. Six further starting structures for DFT had a new bond or two between the vacancy's anions. Those gave no clearly lower form. Also relaxed: the same site from a pushed guess, 0.58 eV higher (its largest move is O's 1.32 Å and its shortest new contact is O–O at 1.20 Å); the same site from a starting structure with bonded anions, 0.70 eV higher (its largest move is O's 1.38 Å and its shortest new contact is O–O at 1.19 Å); the same site from a starting structure with bonded anions, 0.89 eV higher (its largest move is O's 1.78 Å and its shortest new contact is O–O at 1.25 Å); the same site from a starting structure with bonded anions, 0.98 eV higher; the same site from the undistorted crystal, 3.20 eV higher; the same site from a starting structure with bonded anions, 3.37 eV higher; the same site from a starting structure with bonded anions, 3.44 eV higher.", "Our separate study of its charges, by VASP in the same functional, gave the neutral vacancy 12.64 eV against its element. So a lower form may have been missed here, though that study's supercell and single k-point may account for a few tenths of an eV.", "The remaining notes are on the crystal's structure and ground state.", "The crystal lies 8 meV per atom above another structure of this formula, a measured one (COD 1528678) in space group C2/c."]}, "run_times": {"this_property": ["The learned potential PET-OMat, relaxations of a supercell with a vacancy (83 atoms, 1 defect position): 4.5 min on 16 vCPUs (AMD EPYC).", "Our DFT code, r²SCAN relaxation in a fixed cell, 19 runs (9 k-points): from 43 s (84 atoms, 7 steps) to 5.0 min (83 atoms, spin-polarised, 18 steps) on 16 vCPUs, summing to 49 min.", "Our DFT code, r²SCAN single point, 21 runs (83 atoms, spin-polarised): from 41 s to 2.2 min (both of those: 9 k-points) on 16 vCPUs, summing to 22 min.", "Our DFT code, r²SCAN single point, 2 runs (7 atoms): 7 s (192 k-points) and 9 s (108 k-points) on 4 vCPUs (AMD EPYC).", "Together these used 20 vCPU-hours.", "Its runs, timed or not, include those on the perfect crystal, but not any shared ones behind its element's energy."]}}